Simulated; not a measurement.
{"formula": "ZrSnSe4", "space_group": "Imm2", "property": "Raman spectrum", "method": {"name": "harmonic modes at Γ, from force constants by displacements in r²SCAN+rVV10, and Born charges and Raman tensors by perturbation theory in r²SCAN, with Placzek's formula for a powder's areas at 532 nm and 300 K, off resonance", "program": "The DFT code, with our own scripts for the modes, their symmetries and their areas", "known_error": "In our tests on 40 insulators, half of 110 measured Raman lines were met within 1.4%, and nine in ten within 7%; the line of largest area was the one that is measured strongest in 8 of 10 crystals (whose spectra we took from memory), and no efficiency was set against a measured one."}, "notes": ["Strongest means of largest area. Widths aren't calculated, and a narrow line may stand taller.", "Only a few kinds of bond are examined in naming a mode's motion, so it may also stretch others.", "Stability away from Γ wasn't calculated.", "The values leave out spin–orbit coupling."], "caution": "Some of these results are doubtful; see the notes after them.", "values": {"lines_allowed_by_symmetry": 15, "strongest_line_cm-1": 292, "strongest_line_percent_of_area": 39, "strongest_line_efficiency_1e-9_per_cm_per_sr": 22000, "total_efficiency_1e-9_per_cm_per_sr": 58000, "lines": [{"frequency_cm-1": 47, "symmetry": "B2", "area_percent_of_strongest": null, "kinetic_energy_and_motion": "Sn 69%, Se 21%"}, {"frequency_cm-1": 61, "symmetry": "A2", "area_percent_of_strongest": 2, "kinetic_energy_and_motion": "Se 100%; turns Se₂ groups"}, {"frequency_cm-1": 64, "symmetry": "B1", "area_percent_of_strongest": 5, "kinetic_energy_and_motion": "Sn 49%, Se 44%"}, {"frequency_cm-1": 66, "symmetry": "B2", "area_percent_of_strongest": 1, "kinetic_energy_and_motion": "Se 92%; turns Se₂ groups"}, {"frequency_cm-1": 102, "symmetry": "A1", "area_percent_of_strongest": 18, "kinetic_energy_and_motion": "Se 49%, Sn 45%"}, {"frequency_cm-1": 113, "symmetry": "B2", "area_percent_of_strongest": "<1", "kinetic_energy_and_motion": "Se 91%; stretches Sn–Se and Zr–Se"}, {"frequency_cm-1": 117, "symmetry": "B1", "area_percent_of_strongest": 1, "kinetic_energy_and_motion": "Se 100%"}, {"frequency_cm-1": 159, "symmetry": "A1", "area_percent_of_strongest": 13, "kinetic_energy_and_motion": "Se 93%"}, {"frequency_cm-1": 162, "symmetry": "B1", "area_percent_of_strongest": "<1", "kinetic_energy_and_motion": "Se 56%, Zr 24%, Sn 20%; stretches Zr–Se and Sn–Se"}, {"frequency_cm-1": 174, "symmetry": "B2", "area_percent_of_strongest": 4, "kinetic_energy_and_motion": "Se 95%; stretches Sn–Se"}, {"frequency_cm-1": 174, "symmetry": "B1", "area_percent_of_strongest": 5, "kinetic_energy_and_motion": "Zr 52%, Se 40%; stretches Zr–Se"}, {"frequency_cm-1": 195, "symmetry": "B2", "area_percent_of_strongest": 6, "kinetic_energy_and_motion": "Zr 58%, Se 42%; stretches Zr–Se"}, {"frequency_cm-1": 206, "symmetry": "A1", "area_percent_of_strongest": 39, "kinetic_energy_and_motion": "Se 64%, Sn 29%; stretches Sn–Se"}, {"frequency_cm-1": 229, "symmetry": "A1", "area_percent_of_strongest": 63, "kinetic_energy_and_motion": "Zr 53%, Se 45%; stretches Zr–Se"}, {"frequency_cm-1": 292, "symmetry": "A1", "area_percent_of_strongest": 100, "kinetic_energy_and_motion": "Se 89%; stretches Se–Se"}], "optical_modes_by_where_symmetry_allows_them": {"Raman": "A2", "Raman and infrared": "5A1 + 4B1 + 5B2"}, "mean_electronic_permittivity": 9.74}, "structure": {"cell": {"a": 3.801, "b": 5.611, "c": 14.906}, "sites": [["Zr", "2a", 0, 0, 0], ["Sn", "2a", 0, 0, 0.317], ["Se", "2b", 0, 0.5, 0.3698], ["Se", "2b", 0, 0.5, 0.946], ["Se", "4d", 0, 0.2901, 0.6108]], "relaxed_in": "r²SCAN+rVV10", "starting_structure": "a calculated one, made by putting other elements into a structure from the Materials Project or the Crystallography Open Database and relaxing it with the learned potential PET-OMat"}, "ground_state": {"method": "r²SCAN+rVV10", "program": "dft", "energy_above_hull_meV_per_atom": 58, "magnetic_order": "none"}, "notes_on_the_results": {"notes": ["Its lines under 50 cm⁻¹ aren't counted among the strongest, in the shares or in the efficiencies. They lie close to the laser's own line, and their areas go nearly as the inverse square of an unsure frequency. As calculated, and in percent of the strongest line above 50 cm⁻¹, the area is 5 at 47 cm⁻¹.", "In the vibration at 292 cm⁻¹, with the largest move of an atom taken as 0.1 Å, the first-order changes of length include +0.20 Å for Se–Se (2.36 Å long) and −0.04 to +0.08 Å for Zr–Se (2.72 to 2.92 Å long, and changing most at 2.78).", "For the three strongest lines above 50 cm⁻¹, the sites with at least 15% of the kinetic energy are: Se3 (89%) in the A1 line at 292 cm⁻¹; Zr (53%) and Se1 (23%) in the A1 line at 229 cm⁻¹; Se2 (58%) and Sn (29%) in the A1 line at 206 cm⁻¹. An element's sites are numbered in the structure's order.", "With a least direct gap of only 0.95 eV in r²SCAN+rVV10, the Raman strengths are rough, and in our test a gap of 1.2 eV gave ZnO the wrong strongest line. They grow fast as a gap narrows, so any error in the gap shows in them, and a laser of 2.33 eV that is near the real gap, or above it, gives other strengths, by resonance.", "Polar modes are given at their transverse frequencies, with only the Raman area that is scattered within about 15 cm⁻¹ of those. Their longitudinal and oblique waves scatter at other frequencies, up to 298 cm⁻¹, and are left out of the lines, the total and the shares.", "The remaining notes are on the crystal's structure and ground state.", "In r²SCAN+rVV10, a gap as narrow as this crystal's is often half the real one, or less."]}, "run_times": {"this_property": ["r²SCAN+rVV10 finite-difference Γ-point phonons with their ground state (6 atoms, 200 k-points): 3.1 min on 4 vCPUs (Intel Xeon 6975P-C).", "r²SCAN DFPT permittivity and Born charges with their ground state (6 atoms, 200 k-points, 1,350-point k-mesh for the density and further k-points of its own for the field's response): 81 s on 16 vCPUs (AMD EPYC).", "r²SCAN DFPT Raman tensors and χ⁽²⁾ with their ground state (6 atoms, 72 k-points, 1,125-point k-mesh for the density and further k-points of its own for the field's response): 6.1 min on 16 vCPUs (Intel Xeon).", "Together these used 2.2 vCPU-hours."]}}